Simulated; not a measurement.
{"material": "amorphous Si₅₁N₃₁C₉H₉ at 2.381 g/cm³", "family": "covalent amorphous films", "design": {"base": "Si", "second": "N", "second_percent": 31, "third": "C", "third_percent": 9, "fourth": "H", "fourth_percent": 9, "packing": 89}, "nominal_atomic_percent": {"C": 9.0, "H": 9.0, "N": 31.0, "Si": 51.0}, "method": "One cell of this glass, which learned potentials quenched from the melt and DFT then relaxed. One cell's values scatter about the glass's. Springs hindered gas molecules from forming while it was hot, and where there is Si they also hinder any O from bonding to C or H. The density is an input. So fast a quench leaves far more dangling bonds than a real film has, and the composition may really crystallise or unmix. VASP then calculated the cells in r²SCAN+rVV10 at one k-point, without spin. A cell counts as relaxed if no force is over 0.15 eV/Å. A learned potential proposes how the ions follow a strain or a field, and directions in which it slides are pinned. That can leave one cell's modulus a fifth too high. The moduli are Voigt's averages, an upper bound. Neighbours are counted within 0.4 Å of the sum of their covalent radii but not across four-membered rings, and their means are over the atoms other than hydrogen. The mean bond length averages each kind of bond's median, and leaves out bonds to hydrogen. The formation energy is from the elements' crystals and molecules, whose runs had their own cutoff and k-meshes, with no correction. The electrons' responses are plain r²SCAN's. The spectrum is of independent electrons on a finer mesh, with the empty bands raised by HSE06's shift. The index is at 633 nm, from ε∞ in a finite field, with that spectrum's dispersion. A defect's absorption can pull a cell's index below √ε∞.", "check_against_measurements": {"summary": "Against measurements on deposited films, at their measured densities, this method's mean error, and its root-mean-square error in a change, were: Young's modulus 15% high and 31% (9 cases, and 4 with no value); index 31% high and 76% (10 cases, and 7 with no value); dielectric constant κ 4% low and 23% (13 cases, and 1 with no value). Over amorphous materials of all sorts, they were 1% high and 2% for 50 bond lengths, and 1% high and 13% for 53 coordination numbers. The index did no better than predicting no change. No formation energy or thermal conductivity was compared.", "properties": {"Young's modulus": {"bar": "missed, with an error in a change of 31%, against a bar of 22% and 143% for predicting no change", "least_change_taken_as_resolved": "37%"}, "dielectric constant κ": {"bar": "missed, with an error in a change of 23%, against a bar of 15% and 40% for predicting no change", "least_change_taken_as_resolved": "27%"}, "mean bond length": {"bar": "missed, with an error in a change of 2.7% among films, against a bar of 2% and 22% for predicting no change", "least_change_taken_as_resolved": "4%"}, "mean coordination number": {"bar": "missed, with an error in a change of 13% (15% among films), against a bar of 10% and 69% for predicting no change", "least_change_taken_as_resolved": "17%"}}, "failed": {"refractive index": "an error in a change of 76%, against a bar of 3.5% and 18% for predicting no change"}}, "atoms_in_the_cell": {"C": 10, "H": 10, "N": 34, "Si": 56}, "density_g_per_cm3": 2.381, "youngs_modulus_gpa": 155.436, "mean_coordination": 3.64, "mean_bond_length_angstrom": 1.917, "formation_energy_ev_per_atom": -0.412, "pressure_gpa": -1.712, "static_dielectric_constant": 9.194, "refractive_index": 2.623, "bulk_modulus_gpa": 95.031, "shear_modulus_gpa": 63.319, "electronic_dielectric_constant": 5.967, "hse06_gap_between_levels_at_gamma_ev": 1.167, "failures": [], "structure_from_the_learned_potential": {"cubic_cell_side_angstrom": 11.497, "positions_angstrom": {"C": [[0.155, 10.431, 5.424], [7.377, 1.902, 4.096], [1.452, 8.0, 6.99], [11.041, 3.978, 6.8], [10.404, 5.86, 4.226], [2.9, 9.527, 4.602], [1.073, 1.383, 7.166], [3.234, 5.145, 2.773], [8.042, 2.733, 7.254], [4.14, 0.952, 5.999]], "H": [[3.966, 3.425, 8.467], [10.211, 1.837, 11.45], [10.737, 11.129, 7.751], [1.497, 7.285, 0.738], [1.046, 1.877, 1.607], [7.432, 10.459, 0.18], [1.458, 8.545, 7.943], [0.303, 5.366, 1.932], [5.155, 10.327, 0.673], [0.188, 9.787, 9.043]], "N": [[10.879, 7.374, 8.929], [5.87, 4.138, 3.094], [7.807, 11.101, 2.777], [9.773, 10.428, 1.495], [4.658, 2.746, 10.825], [10.369, 2.081, 8.881], [3.191, 1.05, 9.011], [3.704, 2.406, 2.122], [4.915, 11.193, 3.188], [9.636, 11.24, 10.1], [7.842, 4.606, 4.946], [1.356, 7.326, 3.336], [6.141, 1.399, 1.294], [0.886, 0.418, 10.201], [10.445, 7.627, 1.853], [7.729, 8.402, 1.714], [3.204, 8.986, 1.819], [3.235, 10.082, 9.946], [3.721, 8.055, 8.57], [2.083, 0.451, 3.479], [3.154, 0.656, 0.468], [5.789, 1.534, 8.42], [1.629, 5.287, 5.234], [3.679, 5.584, 7.105], [7.869, 2.13, 10.395], [5.708, 6.537, 1.712], [7.251, 0.09, 6.374], [6.691, 4.153, 0.515], [11.48, 9.278, 11.264], [8.291, 5.668, 2.349], [9.872, 1.379, 6.032], [2.573, 10.457, 7.3], [5.333, 10.158, 7.623], [0.646, 9.813, 2.546]], "Si": [[2.726, 0.663, 7.314], [10.979, 9.228, 1.442], [8.468, 10.147, 9.356], [0.4, 11.119, 3.666], [6.292, 4.87, 9.034], [4.17, 3.692, 3.168], [2.712, 4.42, 6.279], [8.129, 1.495, 5.89], [11.245, 7.323, 7.115], [6.703, 5.144, 1.927], [3.816, 9.777, 8.305], [9.458, 1.497, 10.226], [9.244, 8.063, 8.787], [4.739, 9.826, 2.0], [3.869, 7.918, 5.037], [9.571, 0.172, 2.752], [7.325, 6.066, 5.784], [1.086, 3.289, 7.393], [6.461, 8.852, 7.041], [11.405, 5.349, 5.721], [8.089, 10.052, 1.434], [6.169, 8.06, 2.432], [2.005, 8.905, 3.069], [10.156, 9.211, 5.88], [6.137, 7.89, 4.831], [9.823, 2.743, 7.302], [4.52, 1.749, 0.751], [11.438, 6.517, 2.779], [4.361, 2.859, 5.465], [3.197, 7.249, 7.124], [6.567, 3.496, 4.512], [2.362, 1.319, 1.972], [0.454, 8.333, 9.87], [9.026, 4.717, 3.648], [1.729, 9.6, 6.047], [7.346, 2.528, 0.597], [5.198, 4.422, 11.113], [2.825, 8.389, 10.023], [0.569, 1.699, 8.985], [2.632, 0.131, 10.399], [8.731, 2.442, 2.721], [11.163, 0.363, 6.519], [7.414, 6.801, 8.095], [9.212, 7.376, 4.707], [11.206, 10.684, 10.3], [2.94, 7.666, 0.675], [5.287, 4.912, 6.935], [5.698, 0.322, 7.12], [6.449, 0.662, 2.914], [2.505, 6.198, 4.0], [4.408, 2.221, 9.194], [3.565, 11.316, 4.328], [7.149, 2.616, 8.777], [4.109, 5.848, 1.341], [8.83, 7.334, 2.439], [8.261, 10.253, 6.982]]}}, "structure_relaxed_by_dft": {"cubic_cell_side_angstrom": 11.497, "positions_angstrom": {"C": [[0.154, 10.422, 5.412], [7.392, 1.892, 4.129], [1.435, 7.982, 6.989], [11.036, 3.975, 6.747], [10.452, 5.846, 4.133], [2.924, 9.515, 4.616], [1.066, 1.353, 7.196], [3.233, 5.173, 2.772], [8.043, 2.74, 7.243], [4.162, 0.948, 6.013]], "H": [[3.916, 3.396, 8.516], [10.223, 1.851, 11.474], [10.726, 11.068, 7.746], [1.475, 7.336, 0.758], [1.037, 1.899, 1.622], [7.407, 10.519, 0.21], [1.433, 8.538, 7.94], [0.393, 5.396, 1.801], [5.119, 10.382, 0.657], [0.186, 9.801, 8.986]], "N": [[10.767, 7.448, 8.867], [5.907, 4.16, 3.098], [7.837, 11.121, 2.773], [9.788, 10.421, 1.498], [4.652, 2.748, 10.852], [10.378, 2.104, 8.882], [3.223, 1.022, 9.023], [3.728, 2.398, 2.204], [4.936, 11.184, 3.197], [9.631, 11.258, 10.105], [7.874, 4.663, 4.929], [1.368, 7.352, 3.304], [6.146, 1.415, 1.312], [0.888, 0.436, 10.202], [10.48, 7.627, 1.782], [7.739, 8.413, 1.691], [3.238, 8.977, 1.824], [3.199, 10.078, 9.954], [3.683, 8.033, 8.591], [2.084, 0.454, 3.505], [3.141, 0.691, 0.495], [5.805, 1.538, 8.427], [1.589, 5.318, 5.163], [3.524, 5.508, 7.137], [7.889, 2.139, 10.407], [5.713, 6.546, 1.688], [7.271, 0.052, 6.409], [6.694, 4.148, 0.518], [11.462, 9.292, 11.212], [8.309, 5.682, 2.314], [9.887, 1.361, 6.053], [2.562, 10.448, 7.307], [5.312, 10.146, 7.626], [0.677, 9.826, 2.509]], "Si": [[2.718, 0.655, 7.317], [11.009, 9.235, 1.398], [8.41, 10.192, 9.388], [0.415, 11.109, 3.656], [6.353, 4.881, 9.076], [4.204, 3.761, 3.157], [2.584, 4.383, 6.173], [8.149, 1.465, 5.914], [11.193, 7.365, 7.064], [6.726, 5.165, 1.909], [3.794, 9.762, 8.312], [9.489, 1.514, 10.224], [9.12, 8.092, 8.851], [4.76, 9.84, 1.986], [3.866, 7.879, 5.074], [9.597, 0.182, 2.728], [7.629, 6.222, 5.696], [1.052, 3.241, 7.345], [6.415, 8.849, 6.997], [11.374, 5.376, 5.693], [8.1, 10.066, 1.431], [6.183, 8.063, 2.421], [2.033, 8.923, 3.064], [10.163, 9.225, 5.852], [6.133, 7.804, 4.818], [9.827, 2.756, 7.295], [4.527, 1.748, 0.802], [11.488, 6.509, 2.687], [4.447, 2.857, 5.599], [3.151, 7.216, 7.149], [6.623, 3.518, 4.513], [2.353, 1.342, 2.013], [0.407, 8.348, 9.814], [9.057, 4.717, 3.599], [1.724, 9.59, 6.047], [7.36, 2.528, 0.607], [5.212, 4.424, 11.126], [2.784, 8.389, 10.039], [0.6, 1.775, 9.02], [2.611, 0.133, 10.422], [8.744, 2.438, 2.729], [11.17, 0.342, 6.544], [7.31, 6.811, 8.005], [9.34, 7.418, 4.6], [11.209, 10.702, 10.257], [2.924, 7.677, 0.685], [4.803, 4.424, 7.458], [5.704, 0.298, 7.11], [6.468, 0.665, 2.938], [2.505, 6.241, 3.987], [4.46, 2.122, 9.275], [3.585, 11.309, 4.346], [7.189, 2.609, 8.778], [4.11, 5.853, 1.325], [8.867, 7.347, 2.384], [8.274, 10.177, 7.025]]}}, "run_times": ["melt and quenches on learned NEPs in LAMMPS, and an anneal on PET-MAD-S 1.6, 6 runs (105 to 110 atoms): 3,648 to 4,514 s each on 4 vCPUs (AMD EPYC).", "r²SCAN+rVV10 relaxation in VASP, 6 runs (105 to 110 atoms): 328 to 1,316 s each on 16 vCPUs (AMD EPYC, Intel Xeon).", "r²SCAN response to a field in VASP, 3 runs (105 to 110 atoms): 1,101 to 2,171 s each on 16 vCPUs (AMD EPYC, Intel Xeon).", "r²SCAN+rVV10 force constants in VASP, 3 runs (105 to 110 atoms): 697 to 827 s each on 16 vCPUs (AMD EPYC).", "r²SCAN+rVV10 elastic constants in VASP, 6 runs (105 to 110 atoms): 545 to 1,086 s each on 16 vCPUs (AMD EPYC, Intel Xeon).", "HSE06 levels in VASP, 4 runs (105 to 110 atoms): 112 to 174 s each on 16 vCPUs (AMD EPYC, Intel Xeon).", "r²SCAN optical spectrum in VASP, 4 runs (105 to 110 atoms): 308 to 706 s each on 16 vCPUs (AMD EPYC, Intel Xeon).", "r²SCAN response to a field in VASP, with no result: 118 s on 16 vCPUs (AMD EPYC).", "r²SCAN response to a field in VASP (again, by damped steps, as the Born charges had missed their sum rule) (110 atoms): 4,499 s on 16 vCPUs (AMD EPYC)."]}